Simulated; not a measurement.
{"material": "amorphous SiO₂/largely crystalline HfO₂ with an oxide layer of 75% Zr and 25% Sc", "family": "dipole layers between amorphous silica and largely crystalline hafnia", "design": {"dopant": "Zr", "codopant": "Sc", "share": 25}, "added_cations_1e14_per_cm2": {"Sc": 1.81, "Zr": 5.44}, "method": "Learned potentials made this structure. NEP89 quenched the two films, and PET-MAD relaxed them, and then, with every mass set to 25 u, melted the middle of the stack at 5000 K, held it at 3200 K for 4.5 ps, cooled it to 1400 K in 9 ps and then to 100 K, and relaxed it. r²SCAN at 500 eV (PAW, Γ point, dipole correction) then relaxed it for up to 12 steps, towards 0.12 eV/Å. Atoms tagged 0 stayed where the potentials put them, and those tagged 2 moved as one body. The undoped stacks' and crystalline oxides' values were calculated beforehand in the DFT code, with the same PAW files. A threshold shift is the vacuum step of a blank, which is the same stack with a layer of HfO₂, less this stack's.", "check_against_measurements": "This method missed its check: for six elements, differences between mean shifts were 0.32 V off, where 0.25 was allowed and predicting no change gives 0.44. That supports a large change's direction, and not its size. The other quantities are unchecked. Measured with Sc alone, in other stacks: −0.05 V for a whole film of its oxide, with fixed charge taken out (Adachi et al., ECS Transactions 11(4), 157, 2007). No measured shift was compared for Zr.", "limits": "There is no silicon channel, gate metal or fixed charge, and the layer was put at the interface by hand. The potentials have no explicit long-range electrostatics. PET-MAD's energies favour large dipoles more than r²SCAN's do, so it probably exaggerates differences between layers. The slab's free faces can set its gap. The melt's height is fixed by an assumed volume for each oxide, which the added thickness mostly repeats.", "note": "This is one small glass. Its step scatters from glass to glass by 0.6 to 1.2 V, depending on the layer, so only the mean of many is a prediction. A state's shares are as the DFT code divides it among the atoms, and another division would give other shares.", "zero_of_the_shifts": "The blank only adds HfO₂ to HfO₂, which should shift nothing, yet its vacuum step lies 0.26 ± 0.05 V from that of the stack with no layer, for an unknown cause. So the zero of these shifts is unsure by about that much, and those from the blank were mostly more negative than the measured ones. This layer's mean shift is negative from the blank and positive from the stack with no layer, so the calculation doesn't show which way it moves a threshold.", "threshold_shift_of_all_cells_V": {"mean": -0.095, "standard_error": 0.066, "cells": 127, "mean_from_the_stack_with_no_layer": 0.167}, "r2SCAN": {"vacuum_step_hafnia_less_silica_eV": -1.514, "slab_gap_eV": 3.722, "highest_filled_state_shares": {"O": 0.94, "Si": 0.02, "Hf": 0.01, "Zr": 0.01, "Sc": 0.02}, "lowest_empty_state_shares": {"O": 0.4, "Si": 0.0, "Hf": 0.59, "Zr": 0.01, "Sc": 0.0}, "threshold_shift_V": -0.341, "largest_force_left_eV_per_angstrom": 0.106, "dopants": {"Sc": {"effective_coordination_number": 4.94, "oxygen_bond_angstrom": 2.067, "share_of_its_oxygens_on_Si": 0.45, "share_of_its_oxygens_on_Hf": 0.27}, "Zr": {"effective_coordination_number": 5.17, "oxygen_bond_angstrom": 2.077, "share_of_its_oxygens_on_Si": 0.3, "share_of_its_oxygens_on_Hf": 0.7}}, "Si_O_Si_bridges": 42, "oxygens_on_one_Si": 12, "O_O_bonds": 0}, "structure_from_the_learned_potentials": {"cell_angstrom": [10.5, 10.5, 29.0], "elements": "O O O O O O O O O O Si O O Si O Si O Si Si Si O O Si O Si Si O O O O O O O O O Si Si Si Si O O O O Si Si Si Si O O O O O O Si O Si Si Si O Si Si O O O Si O O O O O O O Hf O O Hf O O O Hf Hf O Hf O Hf Hf Hf Hf O Hf O O Hf O O O Hf Hf Hf O O O O O O O O O O O O Hf Hf O Hf Hf O O O Hf O O Hf O O O O O Hf O O O O O O Hf O O Hf O O O O Hf O O Zr O O O Zr Sc Zr Sc O O O O O Zr O Zr O O O O Zr", "tags": "00000010100110011001011100111000000101111111001101010010101110101011111111121122221111221121212211222221111222121122121111112121212212212211222211111111111111111111111", "positions_angstrom": [[5.554, 1.892, 6.231], [6.562, 4.452, 5.723], [10.26, 9.547, 7.669], [0.335, 1.472, 8.787], [4.855, 10.169, 7.596], [3.696, 0.195, 5.255], [5.2, 3.101, 14.666], [0.95, 10.071, 5.342], [6.979, 6.136, 17.413], [6.982, 8.707, 7.697], [5.445, 3.518, 6.526], [4.372, 5.731, 15.022], [4.453, 0.886, 11.551], [2.313, 3.588, 6.159], [0.058, 5.784, 7.934], [3.463, 6.874, 9.377], [9.252, 4.894, 12.475], [0.138, 5.9, 6.32], [1.889, 1.726, 8.391], [5.328, 4.706, 14.267], [4.656, 7.613, 8.501], [1.98, 7.654, 9.339], [0.01, 5.791, 12.028], [7.938, 3.435, 9.214], [2.177, 0.62, 5.715], [10.296, 10.442, 8.997], [7.113, 3.046, 16.749], [1.955, 0.588, 12.016], [6.741, 1.5, 10.536], [8.821, 9.131, 5.638], [3.919, 3.954, 6.068], [5.776, 3.847, 8.115], [0.394, 7.495, 5.97], [2.238, 0.575, 7.324], [6.264, 9.827, 5.455], [5.897, 0.256, 11.11], [7.304, 8.705, 6.083], [3.028, 1.538, 11.243], [1.14, 6.19, 9.12], [9.796, 0.488, 12.618], [8.728, 0.561, 9.246], [6.433, 5.48, 10.257], [4.123, 6.539, 10.824], [1.758, 3.62, 13.004], [7.601, 5.665, 6.166], [6.919, 4.729, 8.92], [8.173, 1.976, 9.925], [5.31, 4.852, 12.632], [7.612, 5.646, 7.788], [2.656, 5.498, 8.877], [9.173, 5.46, 5.719], [0.229, 5.938, 10.424], [2.057, 3.175, 7.707], [10.387, 9.056, 6.126], [0.303, 9.794, 10.422], [5.102, 0.3, 6.112], [5.521, 6.03, 11.513], [5.566, 8.991, 8.461], [1.402, 5.115, 12.561], [0.569, 10.198, 12.0], [9.476, 2.084, 12.629], [7.103, 7.134, 5.629], [8.94, 6.28, 15.414], [1.957, 2.213, 5.293], [7.359, 6.365, 15.862], [1.336, 4.87, 5.809], [5.732, 9.567, 9.98], [6.889, 5.093, 14.812], [2.74, 2.989, 11.866], [10.293, 7.156, 12.833], [2.852, 1.562, 9.655], [9.064, 9.069, 14.911], [3.376, 2.426, 15.744], [1.571, 1.159, 15.334], [4.9, 7.045, 20.096], [1.398, 7.149, 22.212], [6.431, 1.058, 18.317], [4.45, 2.886, 17.425], [8.398, 5.784, 23.688], [10.148, 4.484, 23.317], [4.901, 1.9, 22.215], [4.901, 5.781, 23.684], [9.682, 4.342, 19.76], [5.053, 4.72, 19.162], [2.512, 9.982, 14.506], [6.594, 6.11, 19.383], [6.646, 9.733, 23.314], [6.651, 4.488, 23.315], [10.013, 0.329, 17.656], [6.942, 10.281, 19.72], [6.647, 8.26, 21.922], [2.075, 4.277, 19.582], [1.397, 1.898, 22.217], [2.523, 3.599, 14.399], [1.397, 8.589, 23.738], [8.396, 0.531, 23.692], [3.175, 5.954, 19.545], [10.15, 0.74, 19.59], [10.146, 9.735, 23.315], [3.149, 3.01, 21.931], [10.148, 3.01, 21.929], [8.395, 8.59, 23.735], [4.902, 3.34, 23.742], [8.335, 1.562, 20.159], [4.887, 9.743, 19.608], [10.125, 3.795, 15.881], [8.859, 1.16, 15.711], [4.895, 0.531, 23.687], [10.148, 8.26, 21.925], [3.148, 8.262, 21.925], [1.006, 9.516, 19.58], [8.398, 7.148, 22.21], [3.099, 2.673, 18.995], [7.723, 4.293, 19.451], [4.897, 7.149, 22.211], [3.149, 4.484, 23.317], [1.622, 1.516, 20.085], [1.399, 5.78, 23.686], [1.045, 9.233, 13.218], [6.203, 3.041, 18.549], [9.706, 8.207, 17.4], [10.258, 5.7, 18.492], [10.124, 7.913, 19.259], [8.876, 9.559, 19.757], [8.399, 3.341, 23.742], [8.411, 6.94, 20.079], [10.146, 5.732, 21.73], [6.475, 10.178, 12.507], [8.398, 1.898, 22.217], [4.756, 2.179, 20.065], [1.398, 3.338, 23.745], [3.141, 0.482, 21.731], [10.193, 2.808, 18.658], [3.148, 5.733, 21.731], [10.144, 0.482, 21.732], [2.904, 10.159, 19.828], [4.898, 8.589, 23.738], [6.645, 0.483, 21.731], [8.491, 9.722, 16.654], [2.716, 6.011, 17.589], [1.395, 0.53, 23.689], [6.65, 5.733, 21.728], [6.651, 3.011, 21.928], [3.147, 9.736, 23.316], [6.719, 7.729, 15.323], [6.927, 9.143, 17.972], [7.012, 1.86, 15.232], [6.56, 10.436, 15.696], [9.202, 2.418, 11.098], [8.245, 2.569, 13.624], [5.045, 10.049, 17.293], [8.93, 4.5, 14.331], [10.494, 7.775, 14.709], [3.192, 7.09, 15.893], [4.054, 0.559, 15.51], [4.14, 8.405, 17.067], [1.719, 8.667, 15.638], [1.917, 3.075, 17.127], [1.211, 6.183, 15.482], [0.981, 4.984, 17.0], [1.504, 7.058, 20.085], [0.08, 1.914, 16.487], [3.194, 0.649, 18.168], [4.036, 8.691, 14.088], [0.33, 2.813, 13.183], [6.16, 7.271, 12.326], [5.967, 8.655, 13.722]]}, "structure_after_r2SCAN": {"cell_angstrom": [10.5, 10.5, 29.0], "elements": "O O O O O O O O O O Si O O Si O Si O Si Si Si O O Si O Si Si O O O O O O O O O Si Si Si Si O O O O Si Si Si Si O O O O O O Si O Si Si Si O Si Si O O O Si O O O O O O O Hf O O Hf O O O Hf Hf O Hf O Hf Hf Hf Hf O Hf O O Hf O O O Hf Hf Hf O O O O O O O O O O O O Hf Hf O Hf Hf O O O Hf O O Hf O O O O O Hf O O O O O O Hf O O Hf O O O O Hf O O Zr O O O Zr Sc Zr Sc O O O O O Zr O Zr O O O O Zr", "tags": "00000010100110011001011100111000000101111111001101010010101110101011111111121122221111221121212211222221111222121122121111112121212212212211222211111111111111111111111", "positions_angstrom": [[5.554, 1.892, 6.231], [6.562, 4.452, 5.723], [10.26, 9.547, 7.669], [0.335, 1.472, 8.787], [4.855, 10.169, 7.596], [3.696, 0.195, 5.255], [5.196, 2.856, 14.317], [0.95, 10.071, 5.342], [7.122, 5.717, 17.138], [6.982, 8.707, 7.697], [5.445, 3.518, 6.526], [4.436, 5.456, 14.809], [4.512, 0.796, 11.512], [2.313, 3.588, 6.159], [0.058, 5.784, 7.934], [3.466, 6.873, 9.366], [9.282, 4.639, 12.318], [0.138, 5.9, 6.32], [1.889, 1.726, 8.391], [5.387, 4.475, 14.018], [4.656, 7.613, 8.501], [1.974, 7.63, 9.333], [0.012, 5.598, 11.938], [7.948, 3.442, 9.224], [2.177, 0.62, 5.715], [10.296, 10.442, 8.997], [7.167, 2.722, 16.318], [2.059, 0.354, 11.964], [6.783, 1.503, 10.515], [8.821, 9.131, 5.638], [3.919, 3.954, 6.068], [5.776, 3.847, 8.115], [0.394, 7.495, 5.97], [2.238, 0.575, 7.324], [6.264, 9.827, 5.455], [5.98, 0.232, 11.091], [7.304, 8.705, 6.083], [3.076, 1.422, 11.256], [1.176, 6.154, 9.088], [9.879, 0.316, 12.529], [8.715, 0.531, 9.173], [6.44, 5.547, 10.179], [4.119, 6.572, 10.821], [1.755, 3.493, 13.05], [7.601, 5.665, 6.166], [6.919, 4.729, 8.92], [8.199, 1.954, 9.856], [5.33, 4.74, 12.411], [7.612, 5.646, 7.788], [2.698, 5.487, 8.841], [9.173, 5.46, 5.719], [0.281, 5.811, 10.364], [2.057, 3.175, 7.707], [10.387, 9.056, 6.126], [0.334, 9.705, 10.337], [5.102, 0.3, 6.112], [5.535, 6.029, 11.441], [5.566, 8.991, 8.461], [1.418, 4.93, 12.46], [0.634, 10.009, 11.911], [9.55, 1.898, 12.478], [7.103, 7.134, 5.629], [8.995, 5.992, 15.162], [1.957, 2.213, 5.293], [7.423, 6.051, 15.603], [1.336, 4.87, 5.809], [5.793, 9.545, 9.976], [6.942, 4.812, 14.547], [2.843, 2.778, 12.08], [10.242, 6.934, 12.746], [2.823, 1.595, 9.688], [8.995, 8.786, 14.581], [3.518, 2.123, 15.464], [1.733, 0.901, 14.957], [5.128, 6.61, 19.726], [1.649, 6.661, 21.819], [6.726, 0.632, 17.88], [4.62, 2.451, 17.111], [8.649, 5.296, 23.295], [10.399, 3.996, 22.924], [5.151, 1.412, 21.822], [5.151, 5.293, 23.291], [9.947, 4.001, 19.342], [5.275, 4.271, 18.83], [2.662, 9.719, 14.194], [6.82, 5.643, 19.079], [6.897, 9.245, 22.921], [6.902, 4.0, 22.922], [10.254, -0.06, 17.247], [7.182, 9.865, 19.338], [6.898, 7.773, 21.529], [2.298, 3.842, 19.281], [1.648, 1.411, 21.823], [2.369, 3.566, 14.536], [1.648, 8.101, 23.344], [8.647, 0.043, 23.298], [3.412, 5.506, 19.152], [10.383, 0.296, 19.194], [10.397, 9.247, 22.922], [3.4, 2.522, 21.538], [10.399, 2.523, 21.536], [8.646, 8.102, 23.341], [5.152, 2.853, 23.348], [8.548, 1.052, 19.774], [5.143, 9.366, 19.272], [10.218, 3.48, 15.661], [8.893, 0.869, 15.456], [5.146, 0.043, 23.294], [10.399, 7.772, 21.532], [3.399, 7.774, 21.532], [1.208, 9.058, 19.128], [8.648, 6.661, 21.817], [3.299, 2.224, 18.705], [7.974, 3.832, 19.059], [5.148, 6.661, 21.817], [3.4, 3.996, 22.924], [1.851, 1.029, 19.715], [1.65, 5.292, 23.292], [1.092, 8.951, 13.03], [6.421, 2.619, 18.185], [9.93, 7.859, 16.909], [10.556, 5.301, 18.032], [10.371, 7.471, 18.775], [9.106, 9.084, 19.279], [8.65, 2.854, 23.348], [8.712, 6.435, 19.679], [10.396, 5.244, 21.336], [6.59, 10.219, 12.499], [8.649, 1.41, 21.824], [5.036, 1.723, 19.685], [1.648, 2.85, 23.352], [3.392, -0.005, 21.337], [10.373, 2.364, 18.353], [3.399, 5.246, 21.338], [10.395, -0.006, 21.339], [3.129, 9.636, 19.428], [5.149, 8.101, 23.345], [6.896, -0.005, 21.338], [8.589, 9.427, 16.358], [2.957, 5.564, 17.21], [1.646, 0.042, 23.296], [6.901, 5.245, 21.334], [6.902, 2.523, 21.535], [3.398, 9.248, 22.922], [6.699, 7.398, 15.182], [7.077, 8.705, 17.62], [7.032, 1.489, 14.848], [6.656, 10.03, 15.36], [9.346, 2.278, 10.956], [8.259, 2.331, 13.391], [5.202, 9.661, 17.003], [8.974, 4.208, 14.169], [10.549, 7.569, 14.595], [3.313, 6.878, 15.616], [4.232, 0.282, 15.199], [4.143, 8.084, 16.98], [1.861, 8.476, 15.392], [2.075, 2.596, 16.91], [1.346, 6.003, 15.184], [1.281, 4.583, 16.5], [1.76, 6.63, 19.693], [0.207, 1.577, 16.153], [3.429, 0.217, 17.848], [4.213, 8.42, 13.935], [0.352, 2.633, 13.129], [6.281, 7.208, 12.23], [6.171, 8.565, 13.661]]}, "run_times": ["melt and quench of 2 cells with the learned potential PET-MAD, 64 runs (167 atoms): 2,352 to 5,204 s each on 4 vCPUs (AMD EPYC, Intel Xeon).", "r²SCAN relaxation, 128 runs (167 atoms): 99 to 1,208 s each on 16 vCPUs (AMD EPYC, Intel Xeon).", "HSE06 single point, 4 runs (167 atoms): 460 to 646 s each on 16 vCPUs (AMD EPYC)."]}